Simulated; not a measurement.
{"formula": "Sr2YTaO6", "space_group": "I4/m", "property": "surface energy and band edges", "of": {"face": "(1 1 0)", "terminations": ["O, with YTaO2 at 0.51 Å beneath it as cut", "O, with 2 Sr at 0.12 Å beneath it as cut"]}, "method": {"name": "r²SCAN on a slab, with HSE06 for the band edges that are marked so", "program": "dft", "known_error": "In our tests on ten faces, ionisation energies were on average 0.4 eV off in HSE06 and 0.8 in r²SCAN, and up to 1.1 and 1.7 too low (MgO), and seven faces' affinities 0.3 and 0.4 eV off on average, and up to 0.9 and 1.2; the surface energy is untested."}, "notes": ["The band edges are the crystal's own, and leave out the face's states in the gap, which either side may hold.", "The cut breaks 17.4 Sr–O (2.61 to 2.90 Å), 2.9 Ta–O (1.99 Å) and 2.9 Y–O (2.23 Å) bonds per nm², besides 5.8 Sr–O (3.32 Å) contacts, for the two new faces together.", "The slab's two sides differ, so its energy and stress are their means, and any pair of numbers is in the order of the terminations.", "The slab is bare and stoichiometric. A learned potential (PET-OMat) chose its cut and starting positions, from which r²SCAN relaxed it, with its middle held. A reconstruction may have been missed.", "The values leave out spin–orbit coupling.", "The remaining notes are on the crystal's structure and ground state.", "A real form can lie above another if it is made at high pressure or temperature. DFT can also misrank two forms, as r²SCAN puts rutile above anatase, and hcp Co above bcc.", "In a wide-gap oxide of Ti, V, Nb, Ta, Mo or W, the gap in r²SCAN is typically 0 to 15% below the measured edge of absorption, by our tests."], "caution": "Some of these results are doubtful; see the notes after them.", "values": {"mean_surface_energy_J_per_m2": 1.13, "ionisation_energy_eV": [5.88, 4.81], "electron_affinity_eV": [1.43, 0.37], "ionisation_energy_hse06_eV": [6.51, 5.5], "electron_affinity_hse06_eV": [1.05, 0.04], "filled_surface_states_above_valence_top_eV": 0.6, "empty_surface_states_below_conduction_bottom_eV": 0.39, "mean_tensile_surface_stress_averaged_over_directions_N_per_m": 1.0, "outer_atoms_move_out_from_slab_middle_A": [{"O": 0.03}, {"O": -0.04}]}, "structure": {"cell": {"a": 5.795, "c": 8.411}, "sites": [["Sr", "4d", 0, 0.5, 0.25], ["Y", "2a", 0, 0, 0], ["Ta", "2b", 0, 0, 0.5], ["O", "4e", 0, 0, 0.2633], ["O", "8h", 0.2029, 0.3278, 0]], "relaxed_in": "r²SCAN", "starting_structure": "a calculated one from the Materials Project", "slab": {"atoms": 50, "thickness_A": 20.5, "surface_cell": {"a": 5.87, "b": 5.87, "gamma": 91.5}}}, "ground_state": {"method": "r²SCAN", "program": "dft", "energy_above_hull_meV_per_atom": 16, "magnetic_order": "none"}, "notes_on_the_results": {"notes": ["Relaxed in a learned potential, the crystal itself gains a little by distorting, which may have lowered this surface energy by up to 0.09 J/m².", "The lowest of the face's empty states lies only 0.76 eV under the lower of the two vacuum levels. If it's on that side, it may reach well outside the face.", "The remaining notes are on the crystal's structure and ground state.", "The crystal lies 16 meV per atom above another structure of this formula, a measured one (COD 2100266) in space group P2_1/c."]}, "run_times": {"this_property": ["The learned potential PET-OMat, first guess at the structure, which DFT may not use (10 atoms): 8 s on 4 vCPUs (Intel Xeon).", "The learned potential PET-OMat, screening and relaxations of candidate slabs, 3 runs (at most 128 atoms): from 2.8 min (1 face) to 12 min (12 faces) on 16 vCPUs, summing to 18 min.", "r²SCAN single point, 5 runs (cell with vacuum): from 15 s (50 atoms, 16 k-points) to 30 s (60 atoms, 8 k-points) on 16 vCPUs (AMD EPYC), summing to 1.8 min.", "r²SCAN single point, 3 runs: from 18 s (20 atoms, 48 k-points) to 29 s (30 atoms, 9 k-points, cell with vacuum) on 4 vCPUs (AMD EPYC), summing to 68 s.", "r²SCAN single point, 4 runs: from 6 s (10 atoms, 96 k-points) to 28 s (30 atoms, 16 k-points, cell with vacuum) on 4 vCPUs (Intel Xeon), summing to 77 s.", "r²SCAN relaxation in a fixed cell, 2 runs (30 atoms, 9 k-points, cell with vacuum): 20 s (6 steps) and 46 s (7 steps) on 4 vCPUs (AMD EPYC).", "r²SCAN relaxation in a fixed cell, 3 runs (cell with vacuum): from 22 s (50 atoms, 9 k-points, 9 steps) to 34 s (60 atoms, 6 k-points, 7 steps) on 16 vCPUs (AMD EPYC), summing to 84 s.", "r²SCAN single point with band energies, 2 runs (50 atoms, 16 k-points, cell with vacuum): 42 s (bands at 20 k-points) and 51 s (bands at 24 k-points) on 16 vCPUs (AMD EPYC).", "r²SCAN single point with band energies (10 atoms, 4×4×4 k-mesh, bands at 1 k-point): 7 s on 4 vCPUs (AMD EPYC).", "HSE06 single point with band energies (10 atoms, 4×4×4 k-mesh, bands at 3 k-points): 14 s on 16 vCPUs (Intel Xeon).", "HSE06 single point, 2 runs (30 atoms, 9 k-points, cell with vacuum): 27 to 48 s each on 16 vCPUs (AMD EPYC).", "Together these used 6.7 vCPU-hours.", "These runs were for 3 cuts of its faces together."]}}